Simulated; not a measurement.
{"formula": "Ba2CuCl6", "space_group": "P2_1/c", "property": "relaxed structure and formation energy", "method": {"name": "r²SCAN+U+rVV10 (U = 3 eV on Cu)", "program": "dft", "known_error": "On oxides, oxysalts and halides of mono- and divalent Cu in our tests, each left out of the fit of its elements' energies, it missed measured formation enthalpies by 0.02 eV per atom on average. Its competing phases and elements may have used any of our builds. Put on one zero, their energies agreed within 0.13 meV per atom in nine of ten, but about one magnetic run in fifty ended in another state."}, "notes": ["A learned potential took the relaxation's first steps, and DFT finished it. No distortion of lower symmetry was looked for, except any that an order of spins or orbitals brings, so the crystal may be unstable against one.", "The hull is built from a list of measured and predicted phases of these elements, in the same method. Most of those were relaxed by a learned potential and then loosely by DFT, which in a few left the potential's cell as it was.", "The energies of the metals with a U, and of O₂, F₂ and Cl₂, each have a shift that is fitted to measured formation enthalpies.", "A label such as Cl1 counts that element's sites, in the structure's order.", "The formation energy is relative to bcc Ba, Cu's fitted energy and Cl₂'s fitted energy.", "Our list of phases has no other structure of this formula, so none was compared.", "In our tests on five chlorides and bromides, the gap in r²SCAN with a U was up to 1.5 eV too narrow.", "r²SCAN+U+rVV10 can choose the wrong magnetic order, or give one to a crystal that really has none."], "caution": "Some of these results are doubtful; see the notes after them.", "structure": {"cell": {"a": 6.364, "b": 8.148, "c": 11.246, "beta": 123.09}, "sites": [["Ba", "4e", 0.2911, 0.1112, 0.7365], ["Cu", "2a", 0, 0, 0], ["Cl", "4e", 0.1597, 0.0128, 0.2383], ["Cl", "4e", 0.2227, 0.6881, 0.0484], ["Cl", "4e", 0.3469, 0.1483, 0.0371]], "relaxed_in": "r²SCAN+U+rVV10 (U = 3 eV on Cu)", "before_relaxation": {"source": "a calculated one from the Alexandria database", "space_group": "P2_1/c", "cell": {"a": 6.501, "b": 8.499, "c": 11.41, "beta": 123.42}, "sites": [["Ba", "4e", 0.2891, 0.1186, 0.7345], ["Cu", "2a", 0, 0, 0], ["Cl", "4e", 0.1468, 0.0176, 0.234], ["Cl", "4e", 0.2254, 0.6791, 0.0557], ["Cl", "4e", 0.3451, 0.1379, 0.0402]]}}, "values": {"formation_energy_eV_per_atom": -2.211, "energy_above_hull_meV_per_atom": 10, "band_gap_eV": 1.53, "gap_is_direct": false, "least_direct_gap_eV": 1.6, "density_g_per_cm3": 3.74, "volume_Å3_per_atom": 27.14, "magnetic_order": "ferromagnetic", "kind_of_order_is_decided_in_this_method": false, "net_moment_μB_per_formula_unit": 1.0, "dimensions_of_bonding": 3, "is_polar": false, "nearest_neighbours_Å": {"Cu–Cl": 2.29, "Ba–Cl": 3.1}, "neighbours": {"Ba": "9 Cl at 3.10 to 3.50 Å", "Cu": "6 Cl (2 at 2.29, 2 at 2.35 and 2 at 2.81 Å) [CuCl₆ octahedron, uneven bonds, angles 84 to 96°]", "Cl1": "1 Cu at 2.29 Å and 3 Ba (1 at 3.18, 1 at 3.20 and 1 at 3.50 Å)", "Cl2": "1 Cu at 2.81 Å and 3 Ba (1 at 3.10 and 2 at 3.15 Å)", "Cl3": "1 Cu at 2.35 Å and 3 Ba (2 at 3.14 and 1 at 3.22 Å)"}, "shortest_distances_of_other_pairs_Å": {"Ba–Cu": 3.89}, "lowest_mixture_of_other_formulas": [{"formula": "BaCl2", "space_group": "Pnma", "share_of_atoms": 0.667, "formation_energy_eV_per_atom": -2.955, "structure_is_from": "the Materials Project"}, {"formula": "CuCl2", "space_group": "C2/m", "share_of_atoms": 0.333, "formation_energy_eV_per_atom": -0.754, "structure_is_from": "the Materials Project"}], "energy_above_that_mixture_meV_per_atom": 10}, "notes_on_the_results": {"notes": ["The lowest orders that were compared lie within 1 meV per magnetic atom of each other, so in this method the crystal would order only below about 10 K, if at all, unless other pairs of spins couple more strongly.", "Through its 9 Cl, Ba shares faces with 2 Ba and 2 Cu, edges with 2 Ba and 1 Cu, and corners with 8 Ba and 1 Cu. Through its 6 Cl, Cu shares faces with 4 Ba, edges with 2 Ba, and corners with 2 Ba.", "The relaxed crystal is itself among the listed phases, one from Alexandria.", "The magnetic order is undecided, since the lowest states are too close to rank with confidence.", "Occupations of the d shells' natural orbitals, out of 1 for each spin, with U = 3 eV on Cu: Cu, majority 1.00 × 3, 0.99 × 2 and minority 1.00 × 3, 0.99, 0.45.", "The electrons with a U may settle in several states, and this is the lowest that a search found in this cell.", "The band gap runs from the top of the valence bands at Γ in the majority spin to the bottom of the conduction bands at Γ in the other. The least direct gap within one spin lies at Γ."]}, "run_times": {"relaxation_and_ground_state": ["The learned potential PET-MAD, first guess at the structure, which DFT may not use (18 atoms): 16 s on 4 vCPUs (AMD EPYC).", "r²SCAN+U+rVV10 single point, 9 runs (spin-polarised): from 8 s (36 atoms, 9 k-points, light settings) to 27 s (18 atoms, 72 k-points) on 16 vCPUs, summing to 2.0 min.", "r²SCAN+U+rVV10 single point, 7 runs (18 atoms, light settings): from 14 s (12 k-points) to 37 s (16 k-points, spin-polarised) on 4 vCPUs (Intel Xeon), summing to 3.1 min.", "r²SCAN+U+rVV10 search for the lowest filling of the orbitals, 2 runs (18 atoms, 6 k-points, spin-polarised, light settings): 94 s to 1.9 min each on 4 vCPUs (Intel Xeon).", "r²SCAN+U+rVV10 relaxation (18 atoms, 24 k-points, spin-polarised, 5 steps): 18 s on 16 vCPUs (Intel Xeon).", "r²SCAN+U+rVV10 single point with band energies, 2 runs (18 atoms, 72 k-points, spin-polarised): 32 s (bands at 5 k-points) and 2.6 min (bands at 73 k-points) on 16 vCPUs (Intel Xeon).", "Together these used 1.9 vCPU-hours."]}}